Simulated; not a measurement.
{"formula": "Ba2TeSe4", "space_group": "P2_1/m", "property": "effective masses", "method": {"name": "r²SCAN+rVV10 without spin–orbit coupling or phonons, as the bare bands' conductivity masses, averaged over each edge's carriers at 300 K", "program": "The DFT code and BoltzTraP2 26.3.1", "known_error": "In our tests against HSE06 with spin–orbit coupling, r²SCAN's mean masses were 8% off for the electrons of 12 semiconductors and 13% off for the holes of nine, which were mostly too light."}, "notes": ["A carrier's mass is the harmonic mean over directions.", "The distance to the next band is the least at one k-point, among the states within 0.1 eV of the edge.", "Spin–orbit coupling on its heavy atoms can change the masses markedly.", "Coordinates of k are in the reciprocal axes of the conventional cell.", "The remaining notes are on the crystal's structure and ground state.", "Without spin–orbit coupling, a narrow gap in r²SCAN+rVV10 of a compound of Sb, Te, Hg or Tl can be too wide as well as too narrow."], "values": {"electron_mass_mₑ": 0.47, "electron_masses_by_direction_mₑ": {"along b": 0.26, "at 2° from [101]": 0.55, "at 16° from [10−1]": 1.3}, "electron_density_of_states_mass_mₑ": 0.54, "effective_density_of_conduction_states_at_300_K_per_cm3": 1e+19, "conduction_bottom_at": "zone-boundary point k = (0, 0, 0.5)", "distance_to_the_next_conduction_band_eV": 0.39, "hole_mass_mₑ": 0.97, "hole_masses_by_direction_mₑ": {"along [101]": 0.37, "at 12° from [10−1]": 4.0, "along b": 6.5}, "hole_density_of_states_mass_mₑ": 2.3, "effective_density_of_valence_states_at_300_K_per_cm3": 8.7e+19, "valence_top_at": "zone-boundary point k = (0, 0, 0.5)", "distance_to_the_next_valence_band_eV": 0.0}, "structure": {"cell": {"a": 7.356, "b": 6.935, "c": 9.212, "beta": 108.15}, "sites": [["Ba", "2e", 0.0966, 0.25, 0.4106], ["Ba", "2e", 0.7199, 0.25, 0.9411], ["Te", "2e", 0.5362, 0.25, 0.3451], ["Se", "2e", 0.198, 0.25, 0.082], ["Se", "2e", 0.8143, 0.25, 0.6204], ["Se", "4f", 0.3066, 0.0175, 0.755]], "relaxed_in": "r²SCAN+rVV10", "starting_structure": "a calculated one from the Alexandria database"}, "ground_state": {"method": "r²SCAN+rVV10", "program": "dft", "energy_above_hull_meV_per_atom": 61, "magnetic_order": "none"}, "run_times": {"this_property": ["r²SCAN+rVV10 single point with band energies, 6 runs (14 atoms, 24 k-points): from 13 s (bands at 39 k-points) to 38 s (bands at 320 k-points) on 16 vCPUs (AMD EPYC), summing to 2.7 min.", "BoltzTraP2, band interpolation and Boltzmann transport (14 atoms, 9 bands, 791 irreducible k-points): 22 s on 4 vCPUs (AMD EPYC).", "Together these used 45 vCPU-minutes."]}}